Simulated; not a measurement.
{"formula": "LiMnP3O9", "space_group": "P2_12_12_1", "property": "altermagnetism and spin splitting", "method": {"name": "r²SCAN+U (U = 1.7 eV on Mn)", "program": "dft", "known_error": "Its classing of a given order agreed with a second analysis for all 137 antiferromagnets in our tests, and r²SCAN overstated the largest splitting by 40% in the one metal that we set against photoemission (Yang et al., arXiv:2405.12575)."}, "notes": ["These values belong to the calculated collinear order, which may well not be the real one, and another order would have others.", "In the calculated order, spins are opposed in all of the Mn–Mn pairs at 5.08 Å and in none at 5.42 Å. The real crystal's pattern can be another.", "The splittings leave out spin–orbit coupling, and are between each band and the same band of the other spin at its k-point. A mean splitting is over a mesh of 251 k-points that is skewed to keep off the planes where symmetry allows no splitting. Bands are paired in order of energy, which understates a splitting where they cross.", "The remaining notes are on the crystal's structure and ground state.", "In our tests on oxides of divalent Mn or Ni, the gap in r²SCAN with a U was mostly too narrow, by up to 1.8 eV.", "r²SCAN+U can choose the wrong magnetic order, or give one to a crystal that really has none."], "caution": "Some of these results are doubtful; see the notes after them.", "structure": {"cell": {"a": 8.455, "b": 8.672, "c": 8.765}, "sites": [["Li", "4a", 0.1527, 0.1359, 0.3847], ["Mn", "4a", 0.1275, 0.8565, 0.1626], ["P", "4a", 0.0274, 0.3224, 0.6815], ["P", "4a", 0.1906, 0.4767, 0.1889], ["P", "4a", 0.1996, 0.8073, 0.5632], ["O", "4a", 0.0392, 0.773, 0.6557], ["O", "4a", 0.091, 0.6073, 0.1342], ["O", "4a", 0.105, 0.8775, 0.9166], ["O", "4a", 0.1284, 0.3812, 0.3179], ["O", "4a", 0.1284, 0.1958, 0.6193], ["O", "4a", 0.1374, 0.4633, 0.734], ["O", "4a", 0.1571, 0.8624, 0.4082], ["O", "4a", 0.1919, 0.0968, 0.1585], ["O", "4a", 0.2306, 0.3641, 0.0483]], "relaxed_in": "r²SCAN+U (U = 1.7 eV on Mn)", "starting_structure": "a calculated one from the Materials Project"}, "values": {"is_altermagnet": true, "largest_spin_moment_within_a_sphere_μB": 4.28, "wave_type": "d", "mean_splitting_in_the_top_1_eV_of_filled_states_eV": 0.001, "mean_splitting_in_the_bottom_1_eV_of_empty_states_eV": 0.004, "largest_splitting_in_those_filled_states_eV": 0.005, "is_clearly_below_other_sorts_of_order": false, "best_other_order_less_best_altermagnet_meV_per_magnetic_atom": 0.0}, "ground_state": {"method": "r²SCAN+U", "program": "dft", "energy_above_hull_meV_per_atom": 0, "magnetic_order": "antiferromagnetic", "kind_of_order_is_decided_in_this_method": false}, "notes_on_the_results": {"notes": ["It is an altermagnet, of d-wave type. No translation or inversion takes one spin's atoms to the other's, but a twofold screw rotation does. So the two spins' bands are split, with a sign that changes across two surfaces through Γ. Of the orders that were searched, the best that isn't an altermagnet lies within 0.5 meV per Mn of it, which is too close to rank. That compares the best order of each sort on the structure and k-points of the search's rougher runs, and so leaves out what each gains by relaxing. The two oppose about the same shares of the near pairs of spins, so a list of orders by those shares may show them as one. An order that alternates from cell to cell is no altermagnet. For each of the 7 distinct ways to double the cell, the one that is most like this order was also run, with no atom moved from this order's own relaxed structure. The lowest of those, which alternates across the (101) planes, lies within 0.5 meV per Mn of it, which is too close to rank. The energy that is given for the best other order counts the lowest of the doubled cells too.", "The remaining notes are on the crystal's structure and ground state.", "Learned potentials relaxed some other structures of this formula and put them higher, and DFT didn't calculate them, so one may still be lower.", "The magnetic order is undecided, since the lowest states are too close to rank with confidence.", "The gap depends on the order: in r²SCAN+U and on the same k-points, another state, with a net moment of 5.0 μB per formula unit, has a gap that is 0.17 eV narrower."]}, "run_times": {"this_property": ["r²SCAN+U single point with band energies (56 atoms, 54 k-points, bands at 125 k-points, spin-polarised): 3.7 min on 16 vCPUs (AMD EPYC).", "r²SCAN+U single point, 8 runs (spin-polarised): from 34 s (56 atoms, 32 k-points) to 74 s (112 atoms, 16 k-points) on 16 vCPUs (AMD EPYC), summing to 7.7 min.", "Together these used 3.1 vCPU-hours."]}}